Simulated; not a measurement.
{"formula": "BaMg(CO3)2", "space_group": "R-3", "property": "point defect", "of": {"defect": "Mg vacancy"}, "method": {"name": "r²SCAN supercell at one k-point, searched from several starting structures in PBEsol, corrected for its size, and set against HSE06's band edges", "program": "VASP 6.6.1, with our DFT code for the band edges and the permittivity, and pydefect 0.10.1 for the correction", "known_error": "This sort of defect wasn't checked systematically, but donors' levels deeper than 0.1 eV were 0.4 eV from measured ones on average, and anion vacancies' 0.6 eV, and localised holes were up to 0.8 eV too deep; formation energies were 0.5 eV off for Schottky and Frenkel pairs, nearly all in halides, and a like calculation of neutral oxygen vacancies was 0.8 eV off."}, "notes": ["Charges from +2 to −2 were calculated, in a supercell of 60 atoms whose images lie 9.5 Å apart. There, at one mean-value k-point, away from Γ, VASP relaxed 16 defect structures with PBEsol, and then, with r²SCAN, the best at each charge that the defect held. A relaxation stops, often at its first step in the second functional, once it is predicted to gain under 4 meV more in the first or 8 meV in the second, and that gain is counted. One that runs out of steps may have up to 50 meV left. The size correction (after Kumagai and Oba) uses a static permittivity of 9.2 to 12.8 by axis.", "The remaining notes are on the crystal's structure and ground state.", "The gap in r²SCAN is typically 20 to 30% too narrow, by our tests."], "caution": "Some of these results are doubtful; see the notes after them.", "structure": {"cell": {"a": 5.031, "c": 16.669}, "sites": [["Ba", "3a", 0, 0, 0], ["Mg", "3b", 0, 0, 0.5], ["C", "6c", 0, 0, 0.2395], ["O", "18f", 0.0408, 0.4908, 0.9083]], "relaxed_in": "r²SCAN", "starting_structure": "a calculated one from the Alexandria database"}, "values": {"host_band_gap_eV": 6.25, "stable_charges": [0, -1, -2], "transition_levels": [{"charges": "0/-1", "above_valence_band_eV": null, "below_conduction_band_eV": null}, {"charges": "-1/-2", "above_valence_band_eV": 1.95, "below_conduction_band_eV": 4.3, "kind": "hole localised at the defect"}], "formation_energy_with_fermi_level_at_valence_band_top_eV": {"0": 3.9, "-1": 4.25, "-2": 6.2}, "formation_energy_with_fermi_level_in_mid_gap_eV": -0.05, "growth_for_these_energies": {"favours_the_defect": "most", "chemical_potentials_from_elements_at_0_K_eV": {"Mg": -5.86}, "in_equilibrium_with": ["O₂ gas at 1000 K and 1 bar", "solid MgCO₃ from the Materials Project", "solid CO₂ from the Materials Project"]}, "opposite_growth": {"chemical_potentials_from_elements_at_0_K_eV": {"Mg": -3.39}, "in_equilibrium_with": ["elemental C", "solid MgCO₃ from the Materials Project", "solid MgO from the Materials Project"], "adds_to_formation_energy_eV": 2.47}, "unpaired_electrons": {"0": 0, "-1": 1, "-2": 0}, "capture_of_a_carrier": {"charge_before": -1, "captures": "electron", "zero_phonon_line_eV": 4.3, "relaxation_energy_eV": 1.53, "mean_phonon_energy_meV": 91, "huang_rhys_factor": null, "classical_barrier_to_nonradiative_capture_eV": 1.25, "emission_peak_if_radiative_eV": 2.77, "emission_width_at_300_K_eV": 0.91}}, "ground_state": {"method": "r²SCAN", "program": "our DFT code", "energy_above_hull_meV_per_atom": 2, "magnetic_order": "none"}, "notes_on_the_results": {"notes": ["Aligned by the mean electrostatic potential, HSE06's valence-band top lies 0.90 eV below r²SCAN's, and its conduction-band bottom 0.45 eV above r²SCAN's, whose gap is 4.90 eV with the supercell's settings. Unless it is said below, a deep level stays put while those edges move, so its depth changes by that edge's shift.", "The level (0/−1) isn't settled, since if the localised hole comes out too deep, it comes out too near the valence band. The crossing (0/−2) doesn't depend on that, and lies 1.15 eV above the valence-band top. At the level (−1/−2) the hole is localised on a pair of O that were 2.25 Å apart. Its energy is taken from the orbital that it empties, in the distorted cell with that orbital filled, since r²SCAN would spread it out, and moves with the valence-band top from r²SCAN to HSE06.", "At a charge of −2, its 6 nearest O (at first 2.06 Å away) move about 0.3 Å outwards. At a charge of 0, one O atom nearby moves 1.6 Å, and then has 1 C at 1.39 Å and 1 O at 1.48 Å, while 2 other O atoms move 0.8 to 1.0 Å. At a charge of −1 the defect has the localised hole. It is shared by two O, which close from 2.25 to 2.12 Å and hold 63% and 26% of its orbital.", "These energies put the crystal 2 meV per atom above its competing phases of other formulas, which is within the functional's error, so it is taken as level with them, which narrows the chemical potentials' range or fixes them.", "At a charge of −1 the defect can capture an electron from the conduction-band bottom, which frees 4.30 eV. The atoms then move, by 6.6 amu^½ Å in mass-weighted distance, and give 1.53 eV to phonons, so the emission peaks at 2.77 eV. Of that relaxation, 0.58 eV is the correction for the cell's size, mostly for the ions' polarisation beyond it. The motion and its forces are only those within the cell. By the forces that set off that motion, the phonons' mean energy is 91 meV, and so the Huang–Rhys factor is 17. That makes the band 0.88 eV wide at half its height in the cold, and 0.91 eV at 300 K. The two states' parabolas cross 1.2 eV up, which is the classical barrier to capture without light. Any error in HSE06's gap passes into these energies. Stiff modes rule the phonons' mean energy, and far softer ones the atoms' motion, so that Huang–Rhys factor can't be trusted. The electron is taken from its band's edge, though by this method it first traps itself in this crystal, by 1.62 eV, which would lower the zero-phonon line by as much. In our tests in GaN, this method's emission peaks were 0.15 to 0.9 eV too low.", "At a charge of +2 at least one starting structure didn't settle, or rearranged the whole cell, and is left out. At a charge of 0 or above, the vacancy's holes can bond the anions around it in many ways. So further starting structures brought those anions together, or moved one towards the empty site. The most promising new structures, if any, were also relaxed in r²SCAN, and count where it finds them clearly lower. A still lower one isn't ruled out.", "By this method a hole also traps itself in the perfect crystal, by 0.81 eV, so no more than the rest of its depth binds it to the defect.", "These numbers aren't settled, and are only for information. Counted from the valence-band top, the runs put the level (0/−1) at 0.34 eV.", "O₂ is taken as no richer than at 1000 K and 1 bar, and all else is at 0 K. With the Fermi level less than 3.15 eV below the conduction-band bottom its energy is below zero, so it would form until it had pushed the Fermi level back.", "The charge −1 may not be stable, since its hole moves with a band edge that may lie far beyond HSE06's. Only the nearest neighbours are listed, so longer bonds may be left out. HSE06 often makes so wide a gap too narrow, by a few tenths of an eV or, in the widest, by over 2 eV, so levels may lie further from one edge or both than is given, and one just inside the true gap may be missed. The edges' error also passes into the formation energies of charged states, and of those with a shallow or localised carrier.", "Another form of this crystal is 1 meV per atom lower, so this one may be unstable to a distortion that this supercell can't hold."]}, "run_times": {"this_property": ["Our DFT code, r²SCAN single point, 2 runs (10 atoms): 4 s (81 k-points) and 7 s (320 k-points) on 4 vCPUs (Intel Xeon).", "Our DFT code, HSE06 single point (10 atoms, 50 k-points): 8 s on 16 vCPUs (AMD EPYC).", "Our DFT code, r²SCAN single point with band energies (10 atoms, 196 k-points, bands at 4 k-points): 7 s on 4 vCPUs (Intel Xeon).", "Our DFT code, r²SCAN DFPT Γ-point phonons, permittivity and Born charges with their ground state (10 atoms, 81 k-points, further k-points of its own for the field's response): 10 s on 16 vCPUs (AMD EPYC).", "pydefect, finite-size charge corrections, 21 runs: 2 to 6 s each on 4 vCPUs, summing to 61 s.", "Its runs, timed or not, include those on the perfect crystal, and any on an element, but not those behind its hull of competing phases."]}}